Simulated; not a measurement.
{"formula": "HgAlICl4", "space_group": "C2/m", "property": "orbital make-up of the electronic states", "method": {"name": "r²SCAN+rVV10, with Löwdin's projections of the states", "program": "our DFT code", "known_error": "In our tests on 61 crystals, our DFT code and VASP agreed within 0.05 eV on a centre and 1 point on a share nine times in ten, but another choice of orbitals often changes a share by 10 to 60% of itself, and typically moves a centre by 0.1 eV, or by 0.3 for an early metal's d and 0.7 for a metal's p."}, "notes": ["Our DFT code projects the states on free atoms' orbitals, made orthogonal by Löwdin's method, and our own script averages over energy, so counts and shares are approximate.", "A shell's centre is the mean energy of the middle 80% of its filled states, over all its element's atoms, and its marks are the means around their 10% and 90% points. Its count includes its share of the bonds, so a formally empty shell has one too.", "Energies are from the valence-band top, and states are counted down to −17 eV. A shell may have gaps between its marks, so its centre is a mean and needn't be a level. Weight in a distant band can pull a mark far out, and the centre too.", "The shares of the highest filled and the lowest empty state are means over any states that are degenerate with them. Those within 0.3 eV can differ, since a flatter band nearby can outweigh that state.", "These states are calculated without spin–orbit coupling, which would split Hg 5d and I 5p.", "The remaining notes are on the crystal's structure and ground state.", "The gap of a halide in r²SCAN+rVV10 is typically 25 to 35% too narrow, by our tests.", "With spin–orbit coupling a gap in r²SCAN+rVV10 is usually too narrow, so it needn't be nearer the real one than the gap without."], "caution": "Some of these results are doubtful; see the notes after them.", "values": {"filled_shells": {"Hg 5d": {"electrons_per_atom": 10.0, "centre_eV": -5.75, "lower_mark_eV": -6.1, "upper_mark_eV": -4.6}, "Al 3p": {"electrons_per_atom": 1.4, "centre_eV": null, "lower_mark_eV": null, "upper_mark_eV": -2.2}, "I 5p": {"electrons_per_atom": 5.3, "centre_eV": -0.92, "lower_mark_eV": -3.6, "upper_mark_eV": -0.1}, "Cl 3p": {"electrons_per_atom": 5.5, "centre_eV": -2.15, "lower_mark_eV": -4.4, "upper_mark_eV": -1.0}}, "shares_within_0.3_eV_of_the_valence_band_top_percent": {"I 5p": 83, "Cl 3p": 11, "Hg 5d": 5, "the rest": 1}, "shares_within_0.3_eV_of_the_conduction_band_bottom_percent": {"I 5p": 31, "Cl 3p": 12, "Hg 5d": 1, "the rest": 55}, "shares_of_the_highest_filled_state_percent": {"I 5p": 76, "Cl 3p": 16, "Hg 5d": 7, "the rest": 2}, "shares_of_the_lowest_empty_state_percent": {"I 5p": 32, "Cl 3p": 12, "Hg 5d": 1, "Al 3p": 1, "the rest": 55}}, "structure": {"cell": {"a": 10.247, "b": 10.26, "c": 9.717, "beta": 98.84}, "sites": [["Hg", "4i", 0.1835, 0, 0.0216], ["Al", "4i", 0.3805, 0, 0.7643], ["I", "4i", 0.032, 0, 0.2236], ["Cl", "4i", 0.2482, 0, 0.5767], ["Cl", "4i", 0.4168, 0, 0.2583], ["Cl", "8j", 0.1648, 0.3373, 0.1039]], "relaxed_in": "r²SCAN+rVV10", "starting_structure": "a calculated one from the Alexandria database"}, "ground_state": {"method": "r²SCAN+rVV10", "program": "our DFT code", "energy_above_hull_meV_per_atom": 64, "magnetic_order": "none"}, "notes_on_the_results": {"notes": ["Part of Al 3p lies far down, among the s bands, which pull its lower mark down to −14.8 eV, and can pull its centre too, which comes out at −8.00 eV, so neither is given as a value.", "The rest of the states lies in shells that aren't named, such as most elements' outer s, or in no orbital, as between the atoms. At the conduction-band bottom it is so large that the named shells are a poor description. Most metals' empty p shells aren't projected on, so their neighbours' counts and shares take in part of that weight."]}, "run_times": {"this_property": ["Our DFT code, r²SCAN+rVV10 single point with density of states (14 atoms, 48 k-points, 384-point k-mesh for the density of states): 51 s on 16 vCPUs (Intel Xeon)."]}}